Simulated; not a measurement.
{"formula": "CuGaF6", "space_group": "C2/m", "property": "relaxed structure and formation energy", "method": {"name": "r²SCAN+rVV10", "program": "dft", "known_error": "On layered crystals in our tests, it missed measured formation enthalpies by 0.08 eV per atom and volumes by 1.9% on average; but in 131 F-rich crystals, r²SCAN+rVV10, mostly without a U, made every volume smaller than the measured one, by 6% on average. Its competing phases and elements may have used any of our builds. Put on one zero, their energies agreed within 0.13 meV per atom in nine of ten, but about one magnetic run in fifty ended in another state."}, "notes": ["DFT took every step of the relaxation. No distortion of lower symmetry was looked for, except any that an order of spins or orbitals brings, so the crystal may be unstable against one.", "The hull is built from a list of measured and predicted phases of these elements, in the same method. Most of those were relaxed by a learned potential and then loosely by DFT, which in a few left the potential's cell as it was.", "In our tests the cohesive energies of 22 transition metals missed by 0.4 eV per atom on average, and a compound carries its elements' errors in proportion.", "A label such as F1 counts that element's sites, in the structure's order.", "The formation energy is relative to fcc Cu, α-Ga and F₂ molecules.", "Our list of phases has no other structure of this formula, so none was compared.", "Its gap is called direct or indirect in the zone of the magnetic cell, which is twice as large as the crystal's primitive cell and folds its bands.", "Without a U, the gap in r²SCAN+rVV10 of a compound with moments on an open d shell can be several times too narrow.", "r²SCAN+rVV10 can choose the wrong magnetic order, or give one to a crystal that really has none."], "caution": "Some of these results are doubtful; see the notes after them.", "values": {"formation_energy_eV_per_atom": -2.245, "energy_above_hull_meV_per_atom": 76, "cohesive_energy_eV_per_atom": 3.81, "band_gap_eV": 2.04, "gap_is_direct": false, "least_direct_gap_eV": 2.08, "density_g_per_cm3": 4.56, "volume_Å3_per_atom": 11.25, "magnetic_order": "antiferromagnetic", "kind_of_order_is_decided_in_this_method": true, "net_moment_μB_per_formula_unit": 0.0, "dimensions_of_bonding": 2, "is_polar": false, "nearest_neighbours_Å": {"Cu–F": 1.87, "Ga–F": 1.88}, "neighbours": {"Cu": "6 F (2 at 1.87 and 4 at 1.90 Å) [CuF₆ octahedron, angles 80 to 100°]", "Ga": "6 F (2 at 1.88 and 4 at 1.90 Å) [GaF₆ octahedron, angles 80 to 100°]", "F1": "1 Cu at 1.87 Å and 1 Ga at 1.88 Å (Cu–F–Ga 179°)", "F2": "1 Ga at 1.90 Å and 1 Cu at 1.90 Å (Ga–F–Cu 100°)"}, "shortest_distances_of_other_pairs_Å": {"Cu–Ga": 2.91}, "lowest_mixture_of_other_formulas": [{"formula": "CuF3", "space_group": "R-3c", "share_of_atoms": 0.5, "formation_energy_eV_per_atom": -1.698, "structure_is_from": "our own calculations"}, {"formula": "GaF3", "space_group": "R-3c", "share_of_atoms": 0.5, "formation_energy_eV_per_atom": -2.944, "structure_is_from": "the Materials Project"}], "energy_above_that_mixture_meV_per_atom": 76}, "structure": {"cell": {"a": 4.741, "b": 8.267, "c": 4.741, "beta": 104.4}, "sites": [["Cu", "2a", 0, 0, 0], ["Ga", "2d", 0, 0.5, 0.5], ["F", "4i", 0.2506, 0, 0.7522], ["F", "8j", 0.251, 0.3515, 0.7488]], "relaxed_in": "r²SCAN+rVV10", "before_relaxation": {"source": "a calculated one from the Alexandria database", "space_group": "C2/m", "cell": {"a": 4.84, "b": 9.122, "c": 4.841, "beta": 104.29}, "sites": [["Cu", "2a", 0, 0, 0], ["Ga", "2d", 0, 0.5, 0.5], ["F", "4i", 0.2507, 0, 0.7508], ["F", "8j", 0.2495, 0.3631, 0.7483]]}}, "notes_on_the_results": {"notes": ["Through its 6 F, Cu shares edges with 2 Ga, and corners with 2 Ga. Through its 6 F, Ga shares edges with 2 Cu, and corners with 2 Cu.", "The strongest bonds, judged by their lengths, form layers, and the shortest contact between those is F–F at 2.89 Å.", "Started from a learned potential's guess instead, DFT relaxes the crystal into another form, which isn't clearly lower."]}, "run_times": {"relaxation_and_ground_state": ["The learned potential PET-MAD, first guess at the structure, which DFT may not use (8 atoms): 13 s on 4 vCPUs (AMD EPYC).", "r²SCAN+rVV10 single point, 12 runs: from 5 s (8 atoms, 80 k-points, light settings) to 15 s (8 atoms, 8×8×8 k-mesh) on 4 vCPUs (AMD EPYC), summing to 1.7 min.", "r²SCAN+rVV10 single point, 6 runs (spin-polarised, light settings): from 5 s to 8 s (both of those: 16 atoms, 96 k-points) on 16 vCPUs (AMD EPYC), summing to 39 s.", "r²SCAN+rVV10 relaxation, 7 runs: from 4 s (8 atoms, 448 k-points, 2 steps) to 16 s (16 atoms, 216 k-points, spin-polarised, 3 steps) on 16 vCPUs (AMD EPYC), summing to 74 s.", "r²SCAN+rVV10 single point with band energies, 2 runs (16 atoms, 216 k-points, spin-polarised): 13 s (bands at 27 k-points) and 21 s (bands at 120 k-points) on 16 vCPUs (AMD EPYC).", "Together these used 47 vCPU-minutes."]}}